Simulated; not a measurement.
{"formula": "YSeF", "space_group": "P2_1/m", "property": "effective masses", "method": {"name": "r²SCAN without spin–orbit coupling or phonons, as the bare bands' conductivity masses, averaged over each edge's carriers at 300 K", "program": "The DFT code and BoltzTraP2 26.3.1", "known_error": "In our tests against HSE06 with spin–orbit coupling, r²SCAN's mean masses were 8% off for the electrons of 12 semiconductors and 13% off for the holes of nine, which were mostly too light."}, "notes": ["A carrier's mass is the harmonic mean over directions.", "The distance to the next band is the least at one k-point, among the states within 0.1 eV of the edge.", "The remaining notes are on the crystal's structure and ground state.", "The gap in r²SCAN is typically 20 to 30% too narrow, by our tests."], "values": {"electron_mass_mₑ": 1.0, "electron_masses_by_direction_mₑ": {"along b": 0.42, "along a": 2.4, "normal to the ab plane": 16}, "electron_density_of_states_mass_mₑ": 2.5, "effective_density_of_conduction_states_at_300_K_per_cm3": 9.8e+19, "conduction_bottom_at": "Γ", "distance_to_the_next_conduction_band_eV": 0.0, "hole_mass_mₑ": 0.67, "hole_masses_by_direction_mₑ": {"along b": 0.31, "at 11° from the normal to the bc plane": 1.5, "at 11° from c": 1.7}, "hole_density_of_states_mass_mₑ": 0.83, "effective_density_of_valence_states_at_300_K_per_cm3": 1.9e+19, "valence_top_at": "Γ", "distance_to_the_next_valence_band_eV": 0.18}, "structure": {"cell": {"a": 9.982, "b": 4.086, "c": 13.033, "beta": 104.73}, "sites": [["Y", "2e", 0.0389, 0.25, 0.3799], ["Y", "2e", 0.377, 0.25, 0.8864], ["Y", "2e", 0.5443, 0.25, 0.3726], ["Y", "2e", 0.8831, 0.25, 0.8609], ["Se", "2e", 0.1602, 0.25, 0.9885], ["Se", "2e", 0.3289, 0.25, 0.4819], ["Se", "2e", 0.5868, 0.25, 0.7708], ["Se", "2e", 0.7579, 0.25, 0.2642], ["F", "2e", 0.0859, 0.25, 0.2062], ["F", "2e", 0.5503, 0.25, 0.0444], ["F", "2e", 0.9128, 0.25, 0.6935], ["F", "2e", 1.0189, 0.25, 0.5501]], "relaxed_in": "r²SCAN", "starting_structure": "a calculated one from the Materials Project"}, "ground_state": {"method": "r²SCAN", "program": "dft", "energy_above_hull_meV_per_atom": 12, "magnetic_order": "none"}, "run_times": {"this_property": ["r²SCAN single point with band energies, 6 runs (24 atoms, 18 k-points): from 11 s (bands at 29 k-points) to 62 s (bands at 320 k-points) on 16 vCPUs (AMD EPYC), summing to 4.2 min.", "r²SCAN single point with band energies (24 atoms, 18 k-points, bands at 1 k-point): 14 s on 4 vCPUs (AMD EPYC).", "BoltzTraP2, band interpolation and Boltzmann transport (24 atoms, 6 bands, 536 irreducible k-points): 12 s on 4 vCPUs (AMD EPYC).", "Together these used 68 vCPU-minutes."]}}